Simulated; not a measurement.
{"formula": "CaCu3Sn4O12", "space_group": "Im-3", "property": "surface energy and band edges", "of": {"face": "(1 0 0)", "terminations": ["CaCu2O4 (out of CaCu3O4), with 2 O at 1.31 Å beneath it as cut", "Cu (out of CaCu3O4), with 2 O at 1.31 Å beneath it as cut"]}, "method": {"name": "r²SCAN on a slab", "program": "dft"}, "notes": ["The cut shares one plane's atoms unevenly between the two sides, and a face that ends in a whole plane can have very different values.", "The cut breaks 6.8 Ca–O (2.70 Å), 6.8 Cu–O (1.97 Å) and 6.8 Sn–O (2.06 Å) bonds per nm², for the two new faces together.", "The slab's two sides differ, so its energy and stress are their means, and any pair of numbers is in the order of the terminations.", "The slab is bare and stoichiometric. A learned potential (PET-OMat) chose its cut.", "The values leave out spin–orbit coupling.", "The remaining notes are on the crystal's structure and ground state.", "r²SCAN can choose the wrong magnetic order, or give one to a crystal that really has none."], "caution": "Some of these results are doubtful; see the notes after them.", "structure": {"cell": {"a": 7.664}, "sites": [["Ca", "2a", 0, 0, 0], ["Cu", "6b", 0, 0.5, 0.5], ["Sn", "8c", 0.25, 0.25, 0.25], ["O", "24g", 0, 0.1707, 0.3075]], "relaxed_in": "r²SCAN", "starting_structure": "a calculated one from the Materials Project", "slab": {"atoms": 100, "thickness_A": 19.2, "surface_cell": {"a": 7.66, "b": 7.66, "gamma": 90.0}}}, "values": {"mean_surface_energy_J_per_m2": null, "ionisation_energy_eV": null, "electron_affinity_eV": null}, "ground_state": {"method": "r²SCAN", "program": "dft", "energy_above_hull_meV_per_atom": 34, "magnetic_order": "ferromagnetic"}, "notes_on_the_results": {"notes": ["As cut, the slab has an electric field inside, from a polar cut or from charge that passes between its sides, and it wasn't relaxed. Another termination of this face needn't have one. Such a field tilts a slab's levels, and makes its energy depend on its thickness. So its figures are unreliable, and none is given as a value.", "The remaining notes are on the crystal's structure and ground state.", "Without a U, the gap in r²SCAN of a compound with moments on an open d shell can be several times too narrow."], "on_the_method": {"known_error": "None applies, since it gives no value."}}, "run_times": {"this_property": ["The learned potential PET-OMat, first guess at the structure, which DFT may not use (20 atoms): 10 s on 4 vCPUs (AMD EPYC).", "The learned potential PET-OMat, screening and relaxations of candidate slabs, 4 runs: from 97 s (at most 96 atoms, 1 face) to 12 min (at most 200 atoms, 5 faces) on 16 vCPUs, summing to 18 min.", "r²SCAN single point, 17 runs (spin-polarised): from 26 s (40 atoms, 9 k-points, cell with vacuum) to 13 min (80 atoms, 45 k-points, cell with vacuum) on 16 vCPUs (AMD EPYC), summing to 57 min.", "r²SCAN single point, 5 runs (20 atoms, spin-polarised): from 26 s (64 k-points) to 83 s (175 k-points) on 4 vCPUs (AMD EPYC), summing to 4.0 min.", "r²SCAN single point, 3 runs (120 atoms, 45 k-points, spin-polarised, cell with vacuum): 14 to 16 min each on 32 vCPUs (AMD EPYC), summing to 45 min.", "r²SCAN relaxation in a fixed cell, 6 runs (spin-polarised, cell with vacuum): from 64 s (40 atoms, 9 k-points, 8 steps) to 14 min (80 atoms, 24 k-points, 9 steps) on 16 vCPUs (AMD EPYC), summing to 25 min.", "r²SCAN relaxation in a fixed cell (120 atoms, 24 k-points, spin-polarised, cell with vacuum, 14 steps): 19 min on 32 vCPUs (AMD EPYC).", "r²SCAN single point with band energies, 2 runs (spin-polarised, cell with vacuum): 2.3 min (60 atoms, 25 k-points, bands at 13 k-points) and 4.8 min (100 atoms, 16 k-points, bands at 16 k-points) on 16 vCPUs (AMD EPYC).", "r²SCAN single point with band energies (20 atoms, 32 k-points, bands at 1 k-point, spin-polarised): 11 s on 4 vCPUs (AMD EPYC).", "r²SCAN single point with band energies (120 atoms, 45 k-points, bands at 17 k-points, spin-polarised, cell with vacuum): 18 min on 32 vCPUs (AMD EPYC).", "HSE06 single point (20 atoms, 32 k-points, spin-polarised): 65 s on 16 vCPUs (Intel Xeon).", "HSE06 single point, 2 runs (9 k-points, spin-polarised, cell with vacuum): 3.1 min (40 atoms) and 8.1 min (60 atoms) on 16 vCPUs (AMD EPYC).", "HSE06 single point (80 atoms, 8 k-points, spin-polarised, cell with vacuum): 11 min on 32 vCPUs (AMD EPYC).", "Together these used 81 vCPU-hours.", "These runs were for 5 cuts of its faces together."]}}